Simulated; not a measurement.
{"formula": "Sc6Zr2O", "space_group": "C2/m", "property": "magnetic moments under pressure", "method": {"name": "r²SCAN, from cells of slightly less and more volume with the shape and atoms relaxed, at 0 K", "program": "dft", "known_error": "In our tests of r²SCAN on three strongly magnetic metals, the net moment's fall with pressure was within 12% of the measured one in two of them, but three times too small in YFe₂, and in 29 crystals whose d ln m/d ln V was 1 or more, another meta-GGA found no magnetic order in half, and typically differed by a factor of two in the rest."}, "caution": "Some of these results are doubtful; see the notes after them.", "values": {"log_moment_slope_with_log_volume": 1.0, "hydrostatic_bulk_modulus_GPa": 73.2}, "structure": {"cell": {"a": 11.775, "b": 3.207, "c": 10.168, "beta": 90.94}, "sites": [["Sc", "4i", 0.1676, 0, 0.1257], ["Sc", "4i", 0.4378, 0, 0.6221], ["Sc", "4i", 0.4341, 0, 0.1256], ["Zr", "4i", 0.1765, 0, 0.6227], ["O", "2a", 0, 0, 0]], "relaxed_in": "r²SCAN", "starting_structure": "a calculated one from the Alexandria database"}, "ground_state": {"method": "r²SCAN", "program": "dft", "energy_above_hull_meV_per_atom": 59, "magnetic_order": "antiferromagnetic"}, "notes_on_the_results": {"notes": ["With 2% less and more volume (steps of 0.02 in ln V), and the shape and atoms relaxed, in the same magnetic order, the pressure changes by +1.51 and −1.42 GPa, which is a bulk modulus of 73.2 GPa. Each 1% of volume changes a by 0.34%, b by 0.33% and c by 0.32%, and the angles too.", "The integral of the spin density's size, which is 0.26 μB per atom, changes by −1.57% when squeezed and by +2.45% when stretched, so d ln m/d ln V is 1.00.", "Its elastic constants didn't settle whether the structure is mechanically stable, and these results are for it with its symmetry kept.", "The remaining notes are on the crystal's structure and ground state.", "DFT often gives a metal weak moments that the real one lacks, so this one's may not be real."]}, "run_times": {"this_property": ["r²SCAN relaxation in a fixed cell, 9 runs (18 atoms, 225 k-points, spin-polarised): from 81 s (3 steps) to 3.0 min (4 steps) on 16 vCPUs (AMD EPYC), summing to 17 min."]}}